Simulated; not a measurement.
{"fragment": "SiH2Cl2", "formula": "SiH2Cl2", "covered_by": "I*, 10 in the cell, or 6.5 a nm²", "face": "TaSi₂(10-12)", "about": "Part of a network of reactions for the thermal atomic layer deposition of TaSi2 on itself. The slab was cut from the crystal at rev-vdW-DF2's lattice (a = 4.800, c = 6.586 Å), and is 7.6 Å thick, with its lowest 52% of atoms held and Si outermost. In rev-vdW-DF2 it had the lowest surface energy of 24 endings of 6 low-index faces that aren't polar, each in its smallest cell, at chemical potentials midway between those of the film's equilibria with its two neighbouring solids. In rev-vdW-DF2's tests of this slab with Cl, CO and an adatom, a finer k-mesh than the energies' moved an energy of adsorption by up to 0.009 eV (0.6%), a wider cell (where the site was the same) by 0.01 eV (0.7%), and more held layers by 0.06 eV (3.8%), where the percentages are of those energies' mean size.", "method": "Plane-wave PAW DFT in our DFT code. rev-vdW-DF2 made the structures and vibrations, from starts that learned potentials proposed, and r²SCAN+rVV10, optB88-vdW and RPBE are single points on those structures. optB88-vdW is close kin to rev-vdW-DF2, so their agreement shows little. RPBE has no dispersion, so it binds large fragments too weakly, to the slab and to each other. A star marks what is adsorbed. Energies are electronic, with no zero-point energy unless they say so. PET-MAD ran with D3 dispersion. The slab is Ta27Si60, with its lowest 45 atoms held, in a cell of 1.53 nm² by 27.5 Å, with a dipole correction. Its k-mesh is 2×2 shifted for structures and 3×3 shifted for energies, which are extrapolated from a Gaussian smearing of 0.2 eV. Each energy had a search for lower electronic states. rev-vdW-DF2's also tested for a magnet, and the other methods have spin only where it found one. In a bond or a structure the slab's atoms are marked (s) and the layer's (l), and z is from the slab's highest atom under the layer alone. Atoms count as bonded within 1.22 times the sum of their covalent radii plus 0.1 Å, and hollows of different stacking aren't told apart. Wavenumbers are with the slab held still, so by the reduced mass the stretch of a bond to one of its atoms is too low, by up to about half where that atom is much the lighter. The layer is held still too, so the stretch of a heavy atom's bond to one of its light atoms can be several times too low. The layer's copies are spectators, and whatever the equation names is added to them. Every structure has that same count, which stay whole on the slab but are arranged anew, and its energy is taken against the layer alone, as its own search arranged it, which needn't be the lowest way. What is added can squeeze the spectators into the rest of a small cell, which can cost more than on a wide face at this coverage. Only a metal atom that is added, bare or in a complex, may bond to spectators, and not if one of its ligands is their like. Any other bond to one counts as another species, and so as another step. Whether such a layer would form, or last at a process's temperature, isn't tested here.", "the_layer_alone_in_rev-vdW-DF2": {"copies_by_their_bonds": {"I to 1 Si and 1 Ta": 5, "I to 1 Si": 4, "I to 1 Ta": 1}, "it_rebuilds_the_face": "It moves atoms of the slab by up to about 0.8 Å."}, "known_errors": ["Against 9 binding energies of H, O and small molecules on Ru, Rh and Ir, derived from measurements, the mean absolute error was 0.33 eV (29% of the mean size) in rev-vdW-DF2, 0.49 (43%) in r²SCAN+rVV10, 0.33 (29%) in optB88-vdW and 0.29 (25%) in RPBE. In rev-vdW-DF2, all of them were too strong. RPBE's error is mostly that of NH₃ and two alkanes, which it binds too weakly or not at all. In rev-vdW-DF2, 7 differences between them of over 0.2 eV (0.61 on average) were 25% off, and 100% had the right sign. So rev-vdW-DF2 missed our pass mark (0.2 eV and 25%, with differences under 50% off and 85% right in sign). Trends between faces are barely tested. No measured case had a halogen, a precursor or a large ligand, or was on Mo or a compound.", "That check is of clean faces. Among spectators only two values were checked, water's binding among O on Ru and CO's barrier to burning among O on Rh (with 0.44 of a layer, against the measured 0.5), and the mean absolute error was 0.18 eV (20% of the mean size) in rev-vdW-DF2, 0.33 (37%) in r²SCAN+rVV10, 0.18 (21%) in optB88-vdW and 0.27 (30%) in RPBE. These are too few for a pass.", "A lower arrangement may exist. A fragment that is no step's reactant has seldom had such a start.", "Of 161 random states and tops on covered faces, a search twice as long from another seed found one lower by over 0.1 eV for 29 (18%), by 1.12 eV at most, and only a higher one for 25. It found one for 1 of the 2 that had none.", "In 14 random cases with no spin in the narrower cells, VASP's r²SCAN+rVV10 gave the saddles' heights over their two ends within 0.008 eV of this program's on average (1.0% of their mean size), and 0.04 eV at worst."], "search": "The learned potential PET-MAD relaxed 112 starts, and then 192 changes to the lowest. The starts brought the free molecule down onto the layer or into a hole in it, or took its poses from the clean face, so a lower form may lie behind a barrier. Some were set aside, as two spectators came within bonding distance (11 starts); it broke up (10 starts); one of the slab's atoms left its site (5 starts); a spectator rose out of contact with the slab (4 starts); it bonded to a spectator (1 start). Another learned potential relaxed the lowest again. DFT relaxed 6 of the proposed structures.", "reaction": "SiH2Cl2(g) → SiH2Cl2*", "its_energy_eV": {"covered": {"rev-vdW-DF2": -0.35, "r²SCAN+rVV10": -0.41, "optB88-vdW": -0.42, "RPBE": 0.11, "range": "0.53 eV, 164% of their mean size (0.07 eV without RPBE)", "signs": "differ, but only by RPBE's"}, "clean": {"rev-vdW-DF2": -0.88, "r²SCAN+rVV10": -0.91, "optB88-vdW": -0.73, "RPBE": 0.03}}, "rise_from_the_clean_face_eV": {"rev-vdW-DF2": 0.53, "r²SCAN+rVV10": 0.5, "optB88-vdW": 0.32, "RPBE": 0.08, "range": "0.45 eV, 126% of their mean size (0.21 eV without RPBE)", "signs": "agree"}, "in_rev-vdW-DF2": {"bonded": "it lies clear of the slab", "bonded_on_the_clean_face": "Si to 1 Si and 2 Ta; H to 1 Ta (×2)", "bonds_to_the_slab_Å": "none, and the nearest contact is 4.82 Å", "own_bonds_Å": {"Cl1–Si2": 2.06, "Si2–H3": 1.48, "Si2–H4": 1.48, "Si2–Cl5": 2.06}, "bader_charge_e": -0.02, "bader_charges_e": {"Cl1": -0.75, "Si2": 2.74, "H3": -0.63, "H4": -0.63, "Cl5": -0.75}, "work_function_eV": {"the_layer_alone": 4.92, "with_it": 4.82}, "wavenumbers_cm-1": "15 17 22 40 46 69 177 496 549 572 685 837 918 2193 2217", "to_the_nearest_spectators_Å": ["H3–I(l) 3.70", "Cl1–I(l) 3.88", "Cl5–I(l) 4.00"], "structure_Å": "Cl1 0.00 0.00 4.87; Si2 0.49 1.97 5.21; H3 -0.13 2.80 4.15; H4 0.04 2.33 6.58; Cl5 2.53 2.21 5.12; I(l) -1.58 5.76 2.47; I(l) -1.01 1.15 1.31; I(l) 2.72 0.02 1.78"}, "notes": ["SiH2Cl2* is bound differently on the clean face (Si to 1 Si and 2 Ta; H to 1 Ta (×2)), so the two faces' values are of unlike states."], "doubts": ["Some of these results are doubtful; see the notes after them."], "notes_on_the_results": {"doubts": ["SiH2Cl2*, with the layer, moves an atom of the slab by about 0.88 Å, so it doesn't simply lie on the face as that was cut.", "In rev-vdW-DF2 4 of 6 starts of SiH2Cl2* didn't stay as they were. The lowest of those bonded to a spectator, or changed or pushed off one, 0.04 eV below the given state, which may be short-lived.", "On PET-MAD 22 of 112 starts of SiH2Cl2* broke up, so it may split where it reaches the slab, as most of those starts put it in a ready hole in the layer. Its state is only the lowest that stayed whole.", "In rev-vdW-DF2 2 of 4 starts of SiH2Cl2* on the clean face didn't stay as they were. The lowest of those became SiHCl2* + H*, 0.06 eV above the given state, which may be short-lived."]}, "run_times": ["a search for a fragment's layers with the learned potential PET-MAD (103 atoms): 1,424 s on 16 vCPUs (AMD EPYC).", "anneals by molecular dynamics, and relaxations with a learned potential, and not DFT (97 atoms): 120 s on one shared H100.", "relaxations with a learned potential, and not DFT, 2 runs (97 to 102 atoms): 1 to 2 s each on one shared H100.", "rev-vdW-DF2 relaxation of a slab in our DFT code, 11 runs (97 to 102 atoms): 72 to 1,076 s each on 16 vCPUs (AMD EPYC, Intel Xeon).", "rev-vdW-DF2 single point on a slab in our DFT code, with a search for lower electronic states, 4 runs (97 to 102 atoms): 62 to 711 s each on 16 vCPUs (AMD EPYC, Intel Xeon).", "a search for a fragment's poses with the learned potential PET-MAD (92 atoms): 640 s on 16 vCPUs (AMD EPYC).", "a search for a fragment's poses among spectators with the learned potential PET-MAD (102 atoms): 834 s on 16 vCPUs (AMD EPYC).", "r²SCAN+rVV10 single point on a slab in our DFT code, with a search for lower electronic states, 2 runs (97 to 102 atoms): 335 to 764 s each on 16 vCPUs (AMD EPYC, Intel Xeon).", "optB88-vdW single point on a slab in our DFT code, with a search for lower electronic states, 2 runs (97 to 102 atoms): 115 to 139 s each on 16 vCPUs (AMD EPYC, Intel Xeon).", "RPBE single point on a slab in our DFT code, with a search for lower electronic states, 2 runs (97 to 102 atoms): 68 to 93 s each on 16 vCPUs (AMD EPYC).", "rev-vdW-DF2 force constants of an adsorbate by finite differences in our DFT code (102 atoms): 1,960 s on 16 vCPUs (Intel Xeon)."]}